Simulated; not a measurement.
{"formula": "CuOsF6", "space_group": "P-31c", "property": "relaxed structure and formation energy", "method": {"name": "r²SCAN", "program": "dft", "known_error": "On oxides and halides in our tests, it missed measured formation enthalpies by 0.07 eV per atom and volumes by 1% on average. Its competing phases and elements may have used any of our builds. Put on one zero, their energies agreed within 0.13 meV per atom in nine of ten, but about one magnetic run in fifty ended in another state."}, "notes": ["A learned potential took the relaxation's first steps, and DFT finished it. No distortion of lower symmetry was looked for, except any that an order of spins or orbitals brings, so the crystal may be unstable against one.", "The values with spin–orbit coupling rest on a further run, with no atom moved and the spins started along c. All the others leave it out.", "The hull is built from a list of measured and predicted phases of these elements, in the same method. Most of those were relaxed by a learned potential and then loosely by DFT, which in a few left the potential's cell as it was.", "In our tests the cohesive energies of 22 transition metals missed by 0.4 eV per atom on average, and a compound carries its elements' errors in proportion.", "The formation energy is relative to fcc Cu, hcp Os and F₂ molecules.", "The magnetic orders were compared without spin–orbit coupling, which is strong on Os, and can change which is lowest.", "r²SCAN can choose the wrong magnetic order, or give one to a crystal that really has none."], "caution": "Some of these results are doubtful; see the notes after them.", "structure": {"cell": {"a": 4.947, "c": 9.441}, "sites": [["Cu", "2c", "1/3", "2/3", 0.25], ["Os", "2b", 0, 0, 0], ["F", "12i", 0.0073, 0.3178, 0.1193]], "relaxed_in": "r²SCAN", "before_relaxation": {"source": "a calculated one from the Alexandria database", "space_group": "P-31c", "cell": {"a": 5.071, "c": 9.598}, "sites": [["Cu", "2c", "1/3", "2/3", 0.25], ["Os", "2b", 0, 0, 0], ["F", "12i", 0.0127, 0.317, 0.1185]]}}, "values": {"formation_energy_eV_per_atom": -1.865, "energy_above_hull_meV_per_atom": 16, "cohesive_energy_eV_per_atom": 4.03, "band_gap_eV": 0.07, "gap_is_direct": false, "least_direct_gap_eV": 0.09, "density_g_per_cm3": 6.1, "volume_Å3_per_atom": 12.51, "magnetic_order": "ferromagnetic", "kind_of_order_is_decided_in_this_method": true, "net_moment_μB_per_formula_unit": 3.0, "formation_energy_with_spin_orbit_eV_per_atom": -1.873, "band_gap_with_spin_orbit_eV": 0.0, "dimensions_of_bonding": 3, "is_polar": false, "nearest_neighbours_Å": {"Os–F": 1.92, "Cu–F": 2.08}, "neighbours": {"Cu": "6 F at 2.08 Å [CuF₆ octahedron, angles 88 to 96°]", "Os": "6 F at 1.92 Å [OsF₆ octahedron]", "F": "1 Os at 1.92 Å and 1 Cu at 2.08 Å (Os–F–Cu 136°)"}, "shortest_distances_of_other_pairs_Å": {"Cu–Os": 3.71}, "lowest_mixture_of_other_formulas": [{"formula": "CuOs2F12", "space_group": "P-1", "share_of_atoms": 0.75, "formation_energy_eV_per_atom": -1.958, "structure_is_by_analogy": true}, {"formula": "CuF2", "space_group": "P2_1/c", "share_of_atoms": 0.225, "formation_energy_eV_per_atom": -1.833, "structure_is_from": "the Materials Project"}, {"formula": "Os", "share_of_atoms": 0.025}], "energy_above_that_mixture_meV_per_atom": 16}, "notes_on_the_results": {"notes": ["Through its 6 F, Cu shares corners with 6 Os. Through its 6 F, Os shares corners with 6 Cu.", "Another structure of this formula, one from Alexandria in space group R-3, lies 6 meV per atom below the crystal. That structure has a formation energy of −1.871 eV per atom and 12.6 Å³ per atom, and is listed with 8 atoms in its primitive cell. On its own mesh of k-points, that structure's gap is 0.1 eV in r²SCAN (a full calculation may find another magnetic order, and a gap that differs by about 1 eV).", "The Cu and Os ions lie on a symmetry axis and, by a rough count from the net moment, may have their d level partly filled, and no run started from a Jahn–Teller distortion that alternates from ion to ion. So r²SCAN could have missed a gap that needs such a distortion, or an order of the orbitals or charges.", "The band gap is indirect, from a point near k = (0.67, −0.33, 0.29) to M. Both edges of the gap belong to the minority spin. The least direct gap within one spin lies at M. Here k is in the reciprocal axes of the conventional cell.", "With spin–orbit coupling it has no gap, as the valence and conduction bands, of both spins together, overlap by at least 0.03 eV.", "Without a U, the gap in r²SCAN of a compound with moments on an open d shell can be several times too narrow."]}, "run_times": {"relaxation_and_ground_state": ["The learned potential PET-MAD, first guess at the structure, which DFT may not use (16 atoms): 20 s on 4 vCPUs (AMD EPYC).", "r²SCAN single point, 7 runs (16 atoms): from 10 s (108 k-points, light settings) to 30 s (108 k-points, spin-polarised, light settings) on 4 vCPUs (Intel Xeon), summing to 2.2 min.", "r²SCAN single point, 9 runs (spin-polarised): from 10 s (32 atoms, 54 k-points, light settings) to 7.7 min (64 atoms, 192 k-points) on 16 vCPUs (Intel Xeon), summing to 12 min.", "r²SCAN relaxation, 6 runs (spin-polarised): from 23 s (16 atoms, 256 k-points, 6 steps) to 4.2 min (32 atoms, 96 k-points, 9 steps) on 16 vCPUs (Intel Xeon), summing to 11 min.", "r²SCAN single point (64 atoms, 36 k-points, spin-polarised, light settings): 2.5 min on 16 vCPUs (Intel Xeon).", "r²SCAN single point with band energies, 4 runs (16 atoms, spin-polarised): from 14 s (196 k-points, bands at 14 k-points) to 48 s (768 k-points, bands at 33 k-points) on 16 vCPUs (Intel Xeon), summing to 2.5 min.", "r²SCAN+SOC single point with band energies (16 atoms, 196 k-points, bands at 14 k-points): 42 s on 16 vCPUs (Intel Xeon).", "Together these used 7.7 vCPU-hours."]}}